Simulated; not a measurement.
{"formula": "Gd5As2O10I", "space_group": "C2/m", "property": "lattice thermal conductivity", "of": {"temperature_K": 600}, "method": {"name": "the phonons' Boltzmann equation with three-phonon, four-phonon and isotope scattering but none by spins, and wave-like tunnelling between branches, on forces from r²SCAN", "program": "The DFT code, phono3py 4.13 and FourPhonon 1.3, with our own scripts for the force constants", "known_error": "In our test of r²SCAN near 300 K on 7 crystals with such strongly damped phonons, it was typically a factor of 1.4 from the measured value, and mostly too low. None of those was a metal or a magnet, or held hydrogen."}, "notes": ["The crystal is taken as perfectly ordered, and any mixing of its elements on one kind of site, as in a solid solution, would usually lower the conductivity, and greatly if their masses differ widely.", "The conductivity is a mean over directions, for the perfect lattice as it is at 0 K, whether or not that survives to this temperature.", "The force constants were fitted to the forces in 40 randomly displaced supercells, with Born charges found by perturbation theory with PBEsol, on the crystal as relaxed in that.", "The forces are those of the antiferromagnetic state that was calculated, at 0 K. Heat that the spins carry is left out, and so is their scattering of phonons. That scattering would lower the lattice's part, above all where the spins are disordered. In our test at 300 K, MnF₂, MnO and MnTe, and NiO and Fe₂O₃ with a U, came out at 0.7 to 1.4 times their measured conductivities, but Cr₂O₃ at 3.4 times.", "The strongest bonds set the cubic forces' share, which says little of a loosely held atom.", "The carriers' medians are weighted by the heat that each mode carries, and that of the free path needn't be the product of the other two. These medians follow whichever modes still carry the heat, so more scattering can raise them.", "Branches are counted from the lowest at each wavevector.", "The phonons' mesh has 450 wavevectors, and a listed mode's share of the heat is that of all its equivalent wavevectors together. The modes nearest Γ also stand for the longer waves that the mesh misses, so their shares, and those of the lowest frequencies, depend on the mesh. The four-phonon rates are sampled at random, so the lifetime and share of a mode that is scattered mostly that way can be far off.", "Tunnelling between branches is in the conductivity, and is left out of the shares of the heat and of the medians.", "An element's sites are numbered in the order in which the structure lists them.", "The heat capacity and the diffusivity too are the vibrations' alone.", "Wavevectors q are in the reciprocal axes of the conventional cell.", "The values leave out spin–orbit coupling.", "The remaining notes are on the crystal's structure and ground state.", "The gap in r²SCAN is typically 20 to 30% too narrow, by our tests.", "r²SCAN can choose the wrong magnetic order, or give one to a crystal that really has none."], "caution": "Some of these results are doubtful; see the notes after them.", "values": {"conductivity_W_per_m_K": 1.5, "conductivity_by_axis_W_per_m_K": {"a": 1.6, "b": 1.9, "c": 1.0}, "principal_conductivities_W_per_m_K": [0.96, 1.6, 1.9], "isotopically_pure_conductivity_W_per_m_K": 1.5, "conductivity_in_100_nm_grains_W_per_m_K": 1.4, "conductivity_by_axis_within_one_100_nm_grain_W_per_m_K": {"a": 1.4, "b": 1.7, "c": 0.93}, "frequency_below_which_heat_is_carried_in_100_nm_grains_cm-1": {"50%": 66, "90%": 466}, "percent_of_heat_by_the_lowest_three_branches_in_100_nm_grains": 50, "lattice_thermal_diffusivity_mm2_per_s": 0.59, "isochoric_heat_capacity_MJ_per_m3_K": 2.53, "heat_carriers": {"median_free_path_nm": 4.7, "median_speed_km_per_s": 2.3, "median_lifetime_ps": 2.3, "percent_of_heat_capacity_that_carries_half_the_heat": 1.3}, "frequency_below_which_heat_is_carried_cm-1": {"50%": 55, "90%": 400}, "percent_of_heat_by_frequency_cm-1": {"0 to 100": 72, "100 to 200": 10, "200 to 300": 3, "300 to 400": 5, "400 to 500": 3, "500 to 600": 4, "over 600": 3}, "percent_of_heat_by_branch": {"1": 17, "2": 20, "3": 19, "4": 4, "5": 4, "6": 4, "7 to 54": 32}, "modes_that_carry_the_most_heat": [{"branch": 3, "at": "q = (0, 1/9, 0)", "equivalent_wavevectors": 2, "frequency_cm-1": 35, "speed_km_per_s": 5.0, "lifetime_ps": 13, "percent_of_heat": 3.9}, {"branch": 3, "at": "q = (1/5, 1/9, 0)", "equivalent_wavevectors": 4, "frequency_cm-1": 45, "speed_km_per_s": 4.8, "lifetime_ps": 7.3, "percent_of_heat": 3.3}, {"branch": 3, "at": "q = (1/5, 0, 0)", "equivalent_wavevectors": 2, "frequency_cm-1": 33, "speed_km_per_s": 5.3, "lifetime_ps": 11, "percent_of_heat": 3.0}, {"branch": 1, "at": "q = (1/5, 0, 0)", "equivalent_wavevectors": 2, "frequency_cm-1": 15, "speed_km_per_s": 2.5, "lifetime_ps": 35, "percent_of_heat": 2.2}, {"branch": 2, "at": "q = (0, 1/9, 0)", "equivalent_wavevectors": 2, "frequency_cm-1": 17, "speed_km_per_s": 2.6, "lifetime_ps": 27, "percent_of_heat": 2.1}, {"branch": 3, "at": "q = (1/5, 1/9, −1/5)", "equivalent_wavevectors": 4, "frequency_cm-1": 46, "speed_km_per_s": 4.4, "lifetime_ps": 4.2, "percent_of_heat": 1.8}, {"branch": 2, "at": "q = (0, 0, 1/5)", "equivalent_wavevectors": 2, "frequency_cm-1": 22, "speed_km_per_s": 2.5, "lifetime_ps": 20, "percent_of_heat": 1.6}, {"branch": 2, "at": "q = (1/5, 1/9, 0)", "equivalent_wavevectors": 4, "frequency_cm-1": 27, "speed_km_per_s": 2.8, "lifetime_ps": 11, "percent_of_heat": 1.6}], "heat_capacity_weighted_anharmonic_linewidth_percent_of_frequency": 6.7, "cubic_forces_at_classical_thermal_displacements_percent_of_harmonic": 21, "four_phonon_percent_of_heat_carrying_phonons_scattering": 16, "tunnelling_percent_of_conductivity": 34}, "structure": {"cell": {"a": 12.246, "b": 5.639, "c": 9.038, "beta": 116.51}, "sites": [["Gd", "2a", 0, 0, 0], ["Gd", "4i", 0.256, 0, 0.8806], ["Gd", "4i", 0.4977, 0, 0.7126], ["As", "4i", 0.2204, 0, 0.3852], ["O", "4i", 0.365, 0, 0.3927], ["O", "8j", 0.1189, 0.2536, 0.9141], ["O", "8j", 0.1438, 0.236, 0.2399], ["I", "2c", 0, 0, 0.5]], "relaxed_in": "r²SCAN", "starting_structure": "a guess, made by putting other elements into another crystal's structure, and relaxing or resizing it with learned potentials"}, "ground_state": {"method": "r²SCAN", "program": "dft", "energy_above_hull_meV_per_atom": 0, "magnetic_order": "antiferromagnetic"}, "notes_on_the_results": {"notes": ["The direction of the lowest principal value lies 10° from the normal to a and b.", "The conductivity would be 16% higher without four-phonon scattering, and unchanged in the relaxation-time approximation.", "Our own correction for the longest sound waves, which phono3py's mesh samples poorly, gives 8% of the conductivity.", "The grains' walls are taken to scatter every phonon. The conductivity in grains includes 0.50 W/(m K) of tunnelling, which was calculated again with the walls' scattering added to the modes' widths. The values by axis within one grain include tunnelling.", "Tunnelling isn't calculated again for the mean values without four-phonon scattering and with one isotope of each element, but is held at 0.50 W/(m K).", "By the fitted force constants, the lowest optical mode at Γ is 66 cm⁻¹, moving the atoms mostly along b, with 59% of its kinetic energy on I, 24% on Gd (21% on Gd2) and 16% on O (13% on O1); and the lowest mode of the waves that double the cell, at q = (0, 0, 1/2), is 32 cm⁻¹, moving the atoms mostly along b, with 81% of its kinetic energy on Gd (40% on Gd2 and 25% on Gd3) and 10% on O. Under 40 cm⁻¹ the fit can be off by tens of cm⁻¹, and can hide a weak instability. A mode can be low because its atoms are heavy, so these shares needn't show which atom is held most loosely.", "At 600 K its phonons are strongly damped. Heat then also shifts their frequencies, which is left out, and can change the value by a third or more.", "A separate calculation of its harmonic spectrum, by frozen waves, found no imaginary mode at its own wavevectors."]}, "run_times": {"this_property": ["Drawing of randomly displaced supercells: 3 s on 4 vCPUs (AMD EPYC).", "r²SCAN single point, 44 runs (spin-polarised): from 25 s (144 atoms, 1 k-point) to 6.1 min (180 atoms, 3 k-points) on 16 vCPUs, summing to 79 min.", "PBEsol single point, 2 runs (36 atoms, spin-polarised): 16 s (25 k-points) and 44 s (100 k-points) on 16 vCPUs (Intel Xeon).", "PBEsol relaxation (36 atoms, 25 k-points, spin-polarised, 7 steps): 22 s on 16 vCPUs (Intel Xeon).", "PBEsol single point with band energies, 3 runs (36 atoms, 100 k-points, spin-polarised): from 46 s (bands at 30 k-points) to 76 s (bands at 64 k-points) on 16 vCPUs (Intel Xeon), summing to 2.9 min.", "PBEsol DFPT permittivity and Born charges with their ground state (36 atoms, 30 k-points, further k-points of its own for the field's response, spin-polarised): 3.2 min on 16 vCPUs (Intel Xeon).", "phono3py and FourPhonon, phonon Boltzmann transport with three-phonon scattering and randomly sampled four-phonon processes, after a fit of force constants to given forces (18 atoms, 450 three-phonon q-points): 8.7 min on 16 vCPUs (AMD EPYC).", "Together these used 26 vCPU-hours."]}}